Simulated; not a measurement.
{"formula": "Ca2NiB10", "space_group": "Pbam", "property": "Bader charges", "method": {"name": "r²SCAN, with Bader's analysis of the density", "program": "our DFT code", "known_error": "In our tests on over 100 crystals, our DFT code's and VASP's mean charges of an element differed by 0.01 e in the median, and by about 0.3 e at most, in perchlorates, where our DFT code's match a calculation with all the electrons."}, "notes": ["Sites are numbered by element in the order of the structure's list, and are given only where an element's atoms differ by 0.05 e or more.", "A Bader charge is not an oxidation state: in a salt it's usually smaller, and in an alloy it also counts how the atoms share the space.", "Our own script averages the atoms' charges, and gives any maximum of the density on a bond between two like atoms of a non-metal or metalloid to those atoms.", "Electrons between the atoms, as in an electride, count as an atom's unless the density has a maximum there."], "values": {"mean_charges_e": {"Ca": 1.51, "Ni": 0.01, "B": -0.3}, "charges_of_unlike_sites_e": {"B1": -0.31, "B2": -0.33, "B3": -0.28, "B4": -0.29}, "mean_basin_volumes_Å3": {"Ca": 12.2, "Ni": 11.5, "B": 9.4}}, "structure": {"cell": {"a": 5.584, "b": 11.112, "c": 4.176}, "sites": [["Ca", "4g", 0.1911, 0.3642, 0], ["Ni", "2b", 0, 0, 0.5], ["B", "4h", 0.0251, 0.186, 0.5], ["B", "4h", 0.1275, 0.5417, 0.5], ["B", "4h", 0.1668, 0.6984, 0.5], ["B", "8i", 0.1961, 0.1125, 0.2022]], "relaxed_in": "r²SCAN", "starting_structure": "a calculated one from the Alexandria database"}, "ground_state": {"method": "r²SCAN", "program": "our DFT code", "energy_above_hull_meV_per_atom": 7, "magnetic_order": "none"}, "run_times": {"this_property": ["Our DFT code, r²SCAN single point with Bader charges (26 atoms, 378 k-points): 22 s on 16 vCPUs (AMD EPYC)."]}}